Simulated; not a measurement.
{"series": "Permittivity and gap: rock-salt MgO with 4 Be for Mg in 16 formula units, with its cations in a quasi-random order, as a (hkl) film at 0% biaxial strain", "what_changes": "the film's plane", "about": "These values are gathered from the members' own records, and the series may have further members that aren't given here. A pair of members is compared in the methods that have both. The methods disagree on it if two put it in opposite orders, each by more than any stated margin, and it's otherwise too close to tell if one is within that margin. Signs are counted likewise. A percentage is null where the mean size is within the margin. Agreement between methods doesn't show that they're right.", "quantities": [{"quantity": "1000 over the static permittivity normal to the film", "methods_and_checks": ["DFT in VASP at 0 K, in small ordered cells, from structures that the learned potential PET-MAD proposed. Each functional has its own relaxations. Of the checks against measurements that bear on such cells, r²SCAN+rVV10 passed 2 and missed 2, as the members' records say. It missed the check of changes with doping and alloying. A doped cell is one arrangement in one shape of cell, either of which can decide the sign of a change. Measured films of about Mg₁₃Be₃O₁₆ have a permittivity of 18 (Lee and others), nearly twice MgO's, which this method misses: r²SCAN+rVV10 gives about 9.6, against MgO's 9.5."], "members": [{"member": "(001)", "note": "As the cell repeats, its added Be atoms form endless rows of sites under 4 Å apart. By formal charges, its ions' shifts give a polarisation in µC/cm² of 51.8 in r²SCAN+rVV10, 50.6 in PBEsol and 49.7 in the LDA.", "r²SCAN+rVV10": 100.8, "PBEsol": 94.7, "LDA": 100.0}, {"member": "(111)", "note": "As the cell repeats, its added Be atoms form endless rows of sites under 4 Å apart. By formal charges, its ions' shifts give a polarisation in µC/cm² of 51.8 in r²SCAN+rVV10, 50.6 in PBEsol and 49.7 in the LDA. Its own record lists a doubt.", "r²SCAN+rVV10": 110.4, "PBEsol": 104.4, "LDA": 109.5}], "agreement": {"margin": 0.8, "all methods": {"on_each_member's_sign": {"agree": 2, "disagree": 0}, "on_each_pair's_order": {"agree": 1, "disagree": 0}}, "PBEsol against r²SCAN+rVV10": {"on_each_member's_sign": {"agree": 2, "disagree": 0}, "on_each_pair's_order": {"agree": 1, "disagree": 0}, "mean_difference": -6.05, "mean_absolute_difference_as_percent_of_the_mean_size": 5.7, "mean_absolute_difference_in_changes_between_members_as_percent_of_their_mean_size": 1.0}, "LDA against r²SCAN+rVV10": {"on_each_member's_sign": {"agree": 2, "disagree": 0}, "on_each_pair's_order": {"agree": 1, "disagree": 0}, "mean_difference": -0.85, "mean_absolute_difference_as_percent_of_the_mean_size": 0.8, "mean_absolute_difference_in_changes_between_members_as_percent_of_their_mean_size": 1.0}}}, {"quantity": "1000 over the mean static permittivity", "methods_and_checks": ["DFT in VASP at 0 K, in small ordered cells, from structures that the learned potential PET-MAD proposed. Each functional has its own relaxations. Of the checks against measurements that bear on such cells, r²SCAN+rVV10 passed 2 and missed 2, as the members' records say. It missed the check of changes with doping and alloying. A doped cell is one arrangement in one shape of cell, either of which can decide the sign of a change. Measured films of about Mg₁₃Be₃O₁₆ have a permittivity of 18 (Lee and others), nearly twice MgO's, which this method misses: r²SCAN+rVV10 gives about 9.6, against MgO's 9.5."], "members": [{"member": "(001)", "note": "As the cell repeats, its added Be atoms form endless rows of sites under 4 Å apart. By formal charges, its ions' shifts give a polarisation in µC/cm² of 51.8 in r²SCAN+rVV10, 50.6 in PBEsol and 49.7 in the LDA.", "r²SCAN+rVV10": 104.1, "PBEsol": 97.8, "LDA": 102.0}, {"member": "(111)", "note": "As the cell repeats, its added Be atoms form endless rows of sites under 4 Å apart. By formal charges, its ions' shifts give a polarisation in µC/cm² of 51.8 in r²SCAN+rVV10, 50.6 in PBEsol and 49.7 in the LDA. Its own record lists a doubt.", "r²SCAN+rVV10": 104.1, "PBEsol": 97.8, "LDA": 102.0}], "agreement": {"margin": 0.8, "all methods": {"on_each_member's_sign": {"agree": 2, "disagree": 0}, "on_each_pair's_order": {"agree": 0, "disagree": 0, "too_close_to_tell": 1}}, "PBEsol against r²SCAN+rVV10": {"on_each_member's_sign": {"agree": 2, "disagree": 0}, "on_each_pair's_order": {"agree": 0, "disagree": 0, "too_close_to_tell": 1}, "mean_difference": -6.3, "mean_absolute_difference_as_percent_of_the_mean_size": 6.1, "mean_absolute_difference_in_changes_between_members_as_percent_of_their_mean_size": null}, "LDA against r²SCAN+rVV10": {"on_each_member's_sign": {"agree": 2, "disagree": 0}, "on_each_pair's_order": {"agree": 0, "disagree": 0, "too_close_to_tell": 1}, "mean_difference": -2.1, "mean_absolute_difference_as_percent_of_the_mean_size": 2.0, "mean_absolute_difference_in_changes_between_members_as_percent_of_their_mean_size": null}}}, {"quantity": "the permittivity between fields of ±1 MV/cm normal to the film", "methods_and_checks": ["DFT in VASP at 0 K, in small ordered cells, from structures that the learned potential PET-MAD proposed. Each functional has its own relaxations. For such cells it has no check against measurements. A doped cell is one arrangement in one shape of cell, either of which can decide the sign of a change."], "members": [{"member": "(001)", "note": "As the cell repeats, its added Be atoms form endless rows of sites under 4 Å apart.", "r²SCAN+rVV10": 9.91, "PBEsol": 10.6, "LDA": 9.98}, {"member": "(111)", "note": "As the cell repeats, its added Be atoms form endless rows of sites under 4 Å apart. Its own record lists a doubt.", "r²SCAN+rVV10": 9.06, "PBEsol": 9.58, "LDA": 9.14}], "agreement": {"margin": 0.3, "all methods": {"on_each_member's_sign": {"agree": 2, "disagree": 0}, "on_each_pair's_order": {"agree": 1, "disagree": 0}}, "PBEsol against r²SCAN+rVV10": {"on_each_member's_sign": {"agree": 2, "disagree": 0}, "on_each_pair's_order": {"agree": 1, "disagree": 0}, "mean_difference": 0.605, "mean_absolute_difference_as_percent_of_the_mean_size": 6.4, "mean_absolute_difference_in_changes_between_members_as_percent_of_their_mean_size": 20.0}, "LDA against r²SCAN+rVV10": {"on_each_member's_sign": {"agree": 2, "disagree": 0}, "on_each_pair's_order": {"agree": 1, "disagree": 0}, "mean_difference": 0.075, "mean_absolute_difference_as_percent_of_the_mean_size": 0.8, "mean_absolute_difference_in_changes_between_members_as_percent_of_their_mean_size": 1.2}}}, {"quantity": "the gap, in eV", "methods_and_checks": ["DFT in VASP at 0 K, in small ordered cells, from structures that the learned potential PET-MAD proposed. Each functional has its own relaxations, but for the hybrids and any G₀W₀, which are on the r²SCAN+rVV10 structures. Of the checks against measurements that bear on such cells, HSE06 passed 1 and missed none, as the members' records say. A doped cell is one arrangement in one shape of cell, either of which can decide the sign of a change."], "members": [{"member": "(001)", "note": "As the cell repeats, its added Be atoms form endless rows of sites under 4 Å apart.", "r²SCAN+rVV10": 5.51, "PBEsol": 4.5, "LDA": 4.85, "HSE06": 6.49, "dielectric-dependent hybrid": 7.9}, {"member": "(111)", "note": "As the cell repeats, its added Be atoms form endless rows of sites under 4 Å apart. Its own record lists a doubt.", "r²SCAN+rVV10": 5.51, "PBEsol": 4.5, "LDA": 4.85, "HSE06": 6.49, "dielectric-dependent hybrid": 7.9}], "agreement": {"margin": 0.02, "all methods": {"on_each_member's_sign": {"agree": 2, "disagree": 0}, "on_each_pair's_order": {"agree": 0, "disagree": 0, "too_close_to_tell": 1}}, "PBEsol against r²SCAN+rVV10": {"on_each_member's_sign": {"agree": 2, "disagree": 0}, "on_each_pair's_order": {"agree": 0, "disagree": 0, "too_close_to_tell": 1}, "mean_difference": -1.01, "mean_absolute_difference_as_percent_of_the_mean_size": 18.3, "mean_absolute_difference_in_changes_between_members_as_percent_of_their_mean_size": null}, "LDA against r²SCAN+rVV10": {"on_each_member's_sign": {"agree": 2, "disagree": 0}, "on_each_pair's_order": {"agree": 0, "disagree": 0, "too_close_to_tell": 1}, "mean_difference": -0.66, "mean_absolute_difference_as_percent_of_the_mean_size": 12.0, "mean_absolute_difference_in_changes_between_members_as_percent_of_their_mean_size": null}, "HSE06 against r²SCAN+rVV10": {"on_each_member's_sign": {"agree": 2, "disagree": 0}, "on_each_pair's_order": {"agree": 0, "disagree": 0, "too_close_to_tell": 1}, "mean_difference": 0.98, "mean_absolute_difference_as_percent_of_the_mean_size": 17.8, "mean_absolute_difference_in_changes_between_members_as_percent_of_their_mean_size": null}, "dielectric-dependent hybrid against r²SCAN+rVV10": {"on_each_member's_sign": {"agree": 2, "disagree": 0}, "on_each_pair's_order": {"agree": 0, "disagree": 0, "too_close_to_tell": 1}, "mean_difference": 2.39, "mean_absolute_difference_as_percent_of_the_mean_size": 43.4, "mean_absolute_difference_in_changes_between_members_as_percent_of_their_mean_size": null}}}]}